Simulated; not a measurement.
{"formula": "Sc5Au4Sn", "space_group": "P4/mmm", "property": "optical response and colour of a metal", "method": {"name": "r²SCAN", "program": "dft", "known_error": "In our tests on 21 metals, its reflectance near 633 nm missed the measured one by 4 percentage points in the median, but by 19 to 28 in copper, TiN and AuAl₂, and in an earlier test by 38 in VN."}, "notes": ["The spectrum is that of independent particles, without local fields or spin–orbit coupling. The free electrons' damping isn't calculated, but taken as 0.1 eV. The transitions between bands are smeared by 0.1 eV, and their lifetimes, which would smooth peaks and dips, are left out.", "A reflectance is a flat surface's at normal incidence, and the colour is that of its mirror reflection in daylight. They and ε are means over polarisations. The film is free-standing and has that mean ε, and the sunlight is AM1.5G. The sphere is far smaller than the wavelength, and a value for a range is a mean over photon energy.", "r²SCAN puts the filled d bands of Au too high, so any transitions from them begin too low, in a true metal by some tenths of an eV. These are the figures of the magnetic order that is given, and can change much with that order. The plasma energy and colour can be far off if the moments are false.", "The lowest plasmon is taken as the first energy at which ε₁ rises through zero with an ε₂ under 2, or under 5 if that zero is sharp. The strongest peak of energy loss can lie far higher. Over 8 eV ε₁ often grazes zero, so the plasmon can be many eV wide, and another zero could have counted. Its energy hasn't been tested against measurement."], "caution": "The crystal's structure or ground state is in some doubt; see the notes after the results.", "structure": {"cell": {"a": 3.376, "c": 17.609}, "sites": [["Sc", "1a", 0, 0, 0], ["Sc", "2g", 0, 0, 0.1923], ["Sc", "2g", 0, 0, 0.3856], ["Au", "2h", 0.5, 0.5, 0.0962], ["Au", "2h", 0.5, 0.5, 0.2867], ["Sn", "1d", 0.5, 0.5, 0.5]], "relaxed_in": "r²SCAN", "starting_structure": "a calculated one from the Alexandria database"}, "values": {"unscreened_plasma_energy_of_free_electrons_eV": 4.32, "least_unscreened_plasma_energy_over_polarisations_eV": 3.4, "polarisation_of_plasmon_and_onset": "across c", "lowest_plasmon_eV": 12.49, "interband_onset_eV": null, "reflectance_percent": {"450 nm": 39, "550 nm": 42, "633 nm": 50, "650 nm": 51}, "permittivity_at_633_nm": {"ε1": -2.8, "ε2": 11}, "interband_ε2": {"0.5 eV": 85, "0.75 eV": 35, "1 eV": 22, "1.25 eV": 18, "1.5 eV": 15, "2 eV": 11, "3 eV": 9.3, "5 eV": 8.6}, "plasmonic_quality_−ε1/ε2_at_633_nm": 0.25, "colour_CIELAB": {"L*": 72, "a*": 5, "b*": 6, "C*": 8}, "sunlight_absorbed_by_an_opaque_piece_percent": 43, "daylight_through_a_10_nm_film_percent": 41, "width_of_hyperbolic_range_eV": 0.0, "absorption_of_a_small_sphere_in_water_um2_per_um3": {"400 to 700 nm": 23, "700 to 1350 nm": 7.6}, "mean_interband_ε2_from_800_to_2500_nm": 29}, "ground_state": {"method": "r²SCAN", "program": "dft", "energy_above_hull_meV_per_atom": 51, "magnetic_order": "ferromagnetic", "kind_of_order_is_decided_in_this_method": false}, "notes_on_the_results": {"notes": ["The free electrons' plasma energy is 4.32 eV (4.7 across c and 3.4 along c). The plasmon is given for light polarised across c, where the crystal conducts best. That polarisation's ε₁ first rises through zero at 2.34 eV, but with an ε₂ of 9.4 that is too damped to count as a plasmon. The lowest zero that is sharp, or has little loss, is the plasmon at 12.49 eV.", "Up to 8 eV, the mean ε₂ of the transitions between bands has a local peak of 12 at 5.7 eV. For light polarised across c, the ε₂ of the transitions between bands is already over 1 at 0.3 eV, the lowest energy that is looked at, so no onset is given. A clear window, in which it stays under 1 just above the plasmon, is looked for only where the plasmon lies under 5 eV.", "At 633 nm, depending on the polarisation, it reflects 51% across c and 47% along c, a contrast of 4 points.", "The absorption of a small sphere of it in water has no strong, clear peak between 0.5 and 5 eV. The sphere's plasmon needs ε₁ near −3.5 and a small ε₂.", "From 5.64 eV to 5.80 eV, ε₁ is negative for one polarisation and positive for another, and that is the widest of several such stretches. But to count as hyperbolic it has to be larger in size than ε₂ in both, and no such range is 0.05 eV wide. Within that stretch it comes nearest at 5.71 eV, where ε is −1.8 + 13i across c and 1.6 + 12i along c.", "The remaining notes are on the crystal's structure and ground state.", "The magnetic order is undecided, since the lowest states are too close to rank with confidence. DFT often gives a metal weak moments that the real one lacks, so this one's may not be real."]}, "run_times": {"this_property": ["r²SCAN single point with independent-particle optics (10 atoms, 484 k-points, 242-point k-mesh for the optics, 160 bands, k·p interpolation between the k-points, spin-polarised): 70 s on 16 vCPUs (AMD EPYC)."]}}